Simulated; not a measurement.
{"material": "Mo₂N on Ge(111)", "family": "metallic compounds on silicon and germanium", "design": {"semiconductor": "Ge", "face": "(111)", "contact": "Mo2N"}, "name": "Mo₂N on Ge(111)", "semiconductor": "Ge", "semiconductor_face": "(111)", "contact": "Mo2N", "contact_structure": "relaxed from COD 1541975", "contact_space_group": "I4_1/amd", "spin": "none, so any magnetic order is left out", "terminating_element": null, "segregated_element": null, "method": "Periodic cells of alternating semiconductor and contact, each with two interfaces and its own orientation of the contact, which takes the strain. The learned potential PET-MAD chose each cell's endings and arrangement. Our DFT code then relaxed all but the semiconductor's middle in r²SCAN (PAW, 480 eV). A barrier joins r²SCAN's Fermi level to the bulk's HSE06 band edges through the electrostatic potential in that middle, with spin–orbit coupling in the valence edge. It and the interface energy are means of the cell's two interfaces. The interface energy is against the bulk semiconductor and the strained contact, whose strain energy is the learned potential's, at the chemical potentials given, which are in the middle of any range that is left free, and against the pure element for any added atoms. That with no reservoir has each cell at the potentials that favour it least, of those that the two crystals allow. A relaxation has settled once its forces are under 0.12 eV/Å and the next step promises under 0.03 eV, or once they are under 0.35 eV/Å and two steps have gained under 0.03 eV.", "check_against_measurements": {"summary": "This method failed its comparison with measurements on such contacts. Against published barriers of 12 compound contacts on Si and Ge, half of them sputtered nitrides and most with one reading, it was 0.30 eV off (root mean square). The difference between two contacts was 0.36 eV off, which is worse than the 0.26 eV of predicting none, and had the right sign in only 7 of 18 pairs that differ by 0.2 eV or more. Three of the nitrides, including the worst miss, had an amorphous layer at the interface, which the calculation lacks, but it fails without them too. SiGe and interface energies are unchecked. So these values are this method's, and aren't known to be a real contact's.", "properties": {}}, "known_limit": "In the comparison with measurements, six of the seven contacts on Ge whose electron barriers were calculated under 0.35 eV measure 0.49 to 0.60 eV. So a low calculated electron barrier on Ge, or a high one for holes, is probably not a real contact's.", "notes": ["every interface is clean and at 0 K; the search lets the outer 3 to 4 Å of each crystal mix, which for a reactive metal can take up most or all of the contact, as that may be only 11 Å thick", "the search is short and can miss the lowest arrangement, and the barriers have no image lowering or band bending", "the k-mesh is shifted to leave out the zone's centre, so states at a band's very edge aren't sampled; a negative barrier means that the Fermi level lies in the band, and its size is rough", "VASP supplied the band edges' small steps from the k-mesh to the true extrema, and the spin–orbit shift"], "caution": "Some of these results are doubtful; see the notes after them.", "electron_barrier_eV": 0.63, "hole_barrier_eV": 0.02, "hse06_band_gap_eV": 0.65, "interface_energy_J_per_m2": 1.24, "interface_energy_with_no_reservoir_J_per_m2": 1.29, "values_are": "means over the cells", "cells_without_a_result": 0, "barrier_standard_error_eV": 0.1, "barrier_standard_error_is": "from the 0.14 eV by which such a contact's cells usually scatter", "chemical_potentials_against_the_elements_eV": {"Ge": 0.0, "Mo": -0.24, "N": -0.48}, "cells": [{"contact_face": "(101)", "contact_strains_percent": [6.8, 2.4], "area_angstrom2": 83.7, "formula": "Ge90Mo64N32", "electron_barrier_eV": 0.64, "hole_barrier_eV": 0.01, "interface_energy_J_per_m2": 1.19, "k_mesh": [4, 4, 1], "largest_force_eV_per_angstrom": 0.1, "relaxation_settled": true, "thickest_mixed_layer_angstrom": 0.0, "contact_atoms": 96, "contact_atoms_over_3.6_angstrom_from_the_semiconductors": 58, "structure_from_the_learned_potential": {"lattice_angstrom": [[-8.027, 0.0, 0.0], [2.007, -10.427, 0.0], [2.748, 3.863, 38.881]], "species": ["Mo", "Mo", "Mo", "Mo", "Mo", "Mo", "Mo", "Mo", "N", "N", "N", "N", "N", "Mo", "Mo", "Mo", "Mo", "N", "N", "N", "Mo", "Mo", "Mo", "Mo", "Ge", "Ge", "Ge", "Ge", "Ge", "Ge", "Ge", "Ge", "Ge", "Ge", "Ge", "Ge", "Ge", "Ge", "Ge", "Ge", "Ge", "Ge", "Ge", "Ge", "Ge", "Ge", "Ge", "Ge", "Ge", "Ge", "Ge", "Ge", "Ge", "Ge", "Ge", "Ge", "Ge", "Ge", "Ge", "Ge", "Ge", "Ge", "Ge", "Ge", "Ge", "Ge", "Ge", "Ge", "Ge", "Ge", "Ge", "Ge", "Ge", "Ge", "Ge", "Ge", "Ge", "Ge", "Ge", "Ge", "Ge", "Ge", "Ge", "Ge", "Ge", "Ge", "Ge", "Ge", "Ge", "Ge", "Ge", "Ge", "Ge", "Ge", "Ge", "Ge", "Ge", "Ge", "Ge", "Ge", "Ge", "Ge", "Ge", "Ge", "Ge", "Ge", "Ge", "Ge", "Ge", "Ge", "Ge", "Ge", "Ge", "Ge", "Mo", "Mo", "Mo", "Mo", "Mo", "N", "N", "N", "Mo", "Mo", "Mo", "N", "N", "N", "N", "N", "Mo", "Mo", "Mo", "Mo", "Mo", "Mo", "Mo", "Mo", "Mo", "Mo", "Mo", "Mo", "Mo", "Mo", "Mo", "Mo", "N", "N", "N", "N", "N", "N", "N", "N", "Mo", "Mo", "Mo", "Mo", "Mo", "Mo", "Mo", "Mo", "Mo", "Mo", "Mo", "Mo", "Mo", "Mo", "Mo", "Mo", "N", "N", "N", "N", "N", "N", "N", "N", "Mo", "Mo", "Mo", "Mo", "Mo", "Mo", "Mo", "Mo"], "cartesian_positions_angstrom": [[-1.314, -6.034, -15.34], [-2.333, -0.819, -15.318], [-4.818, -8.684, -15.321], [-5.82, -3.469, -15.307], [-6.626, -6.174, -14.525], [-7.623, -0.978, -14.485], [-2.108, -8.809, -14.469], [-3.103, -3.6, -14.464], [-4.763, -5.07, -14.416], [-0.259, -7.636, -14.387], [-1.282, -2.39, -14.36], [-3.786, -10.25, -14.352], [-5.555, -7.772, -13.648], [-0.15, -4.056, -13.647], [-4.619, -1.449, -13.626], [-3.654, -6.708, -13.61], [0.891, -9.276, -13.581], [-6.522, -2.562, -13.591], [-1.024, -10.348, -13.559], [-2.039, -5.172, -13.566], [-0.941, -6.676, -12.775], [-1.958, -1.437, -12.721], [-5.49, -4.115, -12.726], [-4.477, -9.276, -12.71], [-3.612, -2.935, -11.592], [-2.587, -8.074, -11.531], [0.623, -5.176, -11.415], [-0.242, -0.061, -11.272], [-4.842, -6.524, -11.145], [-5.13, -0.521, -11.049], [0.898, -7.769, -11.033], [-0.751, -3.011, -10.986], [-6.276, -2.721, -10.573], [-3.984, -6.884, -8.759], [-4.126, -0.031, -8.752], [-1.883, -3.473, -8.718], [-0.072, -0.018, -8.703], [0.105, -7.088, -8.695], [-5.98, -3.48, -8.334], [-1.914, -5.813, -7.891], [-4.082, -9.233, -7.86], [-0.071, -9.342, -7.8], [-3.925, -2.307, -7.787], [-5.985, -5.856, -7.759], [0.017, -2.286, -7.705], [0.0, -2.317, -5.325], [0.0, -9.268, -5.325], [-4.013, -2.317, -5.325], [-4.013, -9.268, -5.325], [-6.02, -5.793, -5.325], [-2.007, -5.793, -5.325], [-6.02, -1.158, -4.506], [-6.02, -8.11, -4.506], [-2.007, -1.158, -4.506], [-2.007, -8.11, -4.506], [-4.013, -4.634, -4.506], [0.0, -4.634, -4.506], [-6.02, -1.158, -2.048], [-6.02, -8.11, -2.048], [-2.007, -1.158, -2.048], [-2.007, -8.11, -2.048], [-4.013, -4.634, -2.048], [0.0, -4.634, -2.048], [-4.013, 0.0, -1.229], [-4.013, -6.951, -1.229], [0.0, 0.0, -1.229], [0.0, -6.951, -1.229], [-2.007, -3.476, -1.229], [-6.02, -3.476, -1.229], [-4.013, 0.0, 1.229], [-4.013, -6.951, 1.229], [0.0, 0.0, 1.229], [0.0, -6.951, 1.229], [-2.007, -3.476, 1.229], [-6.02, -3.476, 1.229], [0.0, -9.268, 2.048], [-2.007, -5.793, 2.048], [-4.013, -9.268, 2.048], [-6.02, -5.793, 2.048], [0.0, -2.317, 2.048], [-4.013, -2.317, 2.048], [0.0, -9.268, 4.506], [-2.007, -5.793, 4.506], [-4.013, -9.268, 4.506], [-6.02, -5.793, 4.506], [0.0, -2.317, 4.506], [-4.013, -2.317, 4.506], [-6.02, -8.11, 5.325], [0.0, -4.634, 5.325], [-2.007, -8.11, 5.325], [-4.013, -4.634, 5.325], [-6.02, -1.158, 5.325], [-2.007, -1.158, 5.325], [-6.042, -1.19, 7.704], [-6.056, -8.044, 7.76], [-2.095, -1.169, 7.784], [-3.942, -4.559, 7.798], [0.071, -4.667, 7.857], [-2.099, -8.089, 7.894], [1.962, -10.421, 8.335], [-4.12, -6.812, 8.696], [-5.946, -3.46, 8.7], [-4.139, -0.007, 8.709], [-1.892, -3.444, 8.742], [-0.029, -7.015, 8.762], [-7.778, -0.751, 10.574], [-5.266, -0.461, 10.975], [-0.897, -2.958, 11.041], [-4.898, -6.119, 11.038], [0.845, -7.373, 11.141], [-5.775, -3.419, 11.26], [-4.625, -8.726, 11.395], [-1.426, -5.835, 11.525], [-2.408, -0.53, 11.592], [0.463, -4.622, 12.7], [1.484, -9.775, 12.72], [-4.064, -2.035, 12.714], [-3.076, -7.222, 12.773], [-4.906, -4.623, 13.572], [-2.994, -3.552, 13.559], [-1.978, -8.729, 13.57], [-7.53, -0.91, 13.591], [-0.361, -7.189, 13.606], [-1.402, -2.021, 13.617], [-3.864, -9.837, 13.636], [-6.491, -6.127, 13.652], [-0.237, -3.646, 14.342], [-4.75, -1.076, 14.349], [-3.764, -6.258, 14.382], [0.741, -8.827, 14.408], [-0.91, -10.297, 14.462], [-1.906, -5.087, 14.469], [-6.425, -2.49, 14.483], [-5.417, -7.721, 14.523], [-0.199, 0.005, 15.301], [0.803, -5.205, 15.315], [-3.69, -2.642, 15.309], [-2.7, -7.857, 15.335], [-5.23, -0.272, 16.311], [-4.225, -5.475, 16.302], [0.276, -8.101, 16.331], [-0.728, -2.89, 16.306], [-5.073, -8.162, 17.121], [-6.081, -2.942, 17.102], [-1.567, -5.548, 17.112], [-2.568, -0.338, 17.107], [0.34, -4.464, 17.236], [1.344, -9.684, 17.235], [-4.176, -1.862, 17.215], [-3.172, -7.069, 17.231], [-0.471, -7.153, 18.029], [-1.468, -1.945, 18.003], [-4.983, -4.55, 18.012], [-3.973, -9.771, 18.016], [-6.582, -6.084, 18.122], [-7.584, -0.873, 18.117], [-3.074, -3.474, 18.113], [-2.067, -8.69, 18.125], [-0.431, -3.557, 18.92], [0.58, -8.773, 18.931], [-4.934, -0.951, 18.918], [-3.943, -6.161, 18.923], [-4.352, -9.081, 19.96], [-5.345, -3.87, 19.956], [-0.831, -6.474, 19.958], [-1.842, -1.258, 19.948], [-6.214, -6.562, 20.765], [-7.221, -1.345, 20.754], [-2.705, -3.952, 20.756], [-1.703, -9.163, 20.76], [-0.796, -2.88, 20.849], [0.201, -8.089, 20.874], [-5.319, -0.264, 20.862], [-4.311, -5.483, 20.866], [-1.607, -5.569, 21.643], [-2.611, -0.35, 21.643], [-6.121, -2.965, 21.648], [-5.117, -8.173, 21.662], [0.306, -4.488, 21.766], [1.307, -9.699, 21.771], [-4.214, -1.874, 21.757], [-3.207, -7.094, 21.775], [-1.538, -1.931, 22.548], [-0.536, -7.142, 22.571], [-4.059, -9.762, 22.567], [-5.063, -4.557, 22.577]]}, "structure_relaxed_in_r2scan": {"lattice_angstrom": [[-8.027, 0.0, 0.0], [2.007, -10.427, 0.0], [2.509, 4.191, 38.876]], "species": ["Mo", "Mo", "Mo", "Mo", "Mo", "Mo", "Mo", "Mo", "N", "N", "N", "N", "N", "Mo", "Mo", "Mo", "Mo", "N", "N", "N", "Mo", "Mo", "Mo", "Mo", "Ge", "Ge", "Ge", "Ge", "Ge", "Ge", "Ge", "Ge", "Ge", "Ge", "Ge", "Ge", "Ge", "Ge", "Ge", "Ge", "Ge", "Ge", "Ge", "Ge", "Ge", "Ge", "Ge", "Ge", "Ge", "Ge", "Ge", "Ge", "Ge", "Ge", "Ge", "Ge", "Ge", "Ge", "Ge", "Ge", "Ge", "Ge", "Ge", "Ge", "Ge", "Ge", "Ge", "Ge", "Ge", "Ge", "Ge", "Ge", "Ge", "Ge", "Ge", "Ge", "Ge", "Ge", "Ge", "Ge", "Ge", "Ge", "Ge", "Ge", "Ge", "Ge", "Ge", "Ge", "Ge", "Ge", "Ge", "Ge", "Ge", "Ge", "Ge", "Ge", "Ge", "Ge", "Ge", "Ge", "Ge", "Ge", "Ge", "Ge", "Ge", "Ge", "Ge", "Ge", "Ge", "Ge", "Ge", "Ge", "Ge", "Ge", "Mo", "Mo", "Mo", "Mo", "Mo", "N", "N", "N", "Mo", "Mo", "Mo", "N", "N", "N", "N", "N", "Mo", "Mo", "Mo", "Mo", "Mo", "Mo", "Mo", "Mo", "Mo", "Mo", "Mo", "Mo", "Mo", "Mo", "Mo", "Mo", "N", "N", "N", "N", "N", "N", "N", "N", "Mo", "Mo", "Mo", "Mo", "Mo", "Mo", "Mo", "Mo", "Mo", "Mo", "Mo", "Mo", "Mo", "Mo", "Mo", "Mo", "N", "N", "N", "N", "N", "N", "N", "N", "Mo", "Mo", "Mo", "Mo", "Mo", "Mo", "Mo", "Mo"], "cartesian_positions_angstrom": [[-1.326, -6.072, -15.331], [-2.332, -0.81, -15.336], [-4.855, -8.699, -15.347], [-5.816, -3.47, -15.332], [-6.621, -6.202, -14.498], [-7.624, -1.0, -14.467], [-2.107, -8.803, -14.425], [-3.126, -3.626, -14.437], [-4.774, -5.11, -14.459], [-0.246, -7.68, -14.41], [-1.31, -2.413, -14.392], [-3.79, -10.27, -14.406], [-5.559, -7.811, -13.661], [-0.183, -4.056, -13.66], [-4.63, -1.431, -13.627], [-3.676, -6.72, -13.587], [0.885, -9.287, -13.565], [-6.542, -2.558, -13.631], [-1.023, -10.349, -13.602], [-2.054, -5.192, -13.589], [-0.959, -6.725, -12.787], [-1.958, -1.46, -12.744], [-5.493, -4.101, -12.779], [-4.454, -9.345, -12.724], [-3.624, -2.954, -11.639], [-2.598, -8.13, -11.542], [0.646, -5.17, -11.425], [-0.272, -0.025, -11.227], [-4.873, -6.649, -11.135], [-5.172, -0.554, -11.018], [0.821, -7.759, -11.006], [-0.782, -3.0, -10.956], [-6.279, -2.794, -10.591], [-4.011, -6.892, -8.74], [-4.133, -0.054, -8.74], [-1.859, -3.466, -8.698], [-0.07, -0.009, -8.68], [0.075, -7.103, -8.667], [-5.97, -3.497, -8.339], [-1.934, -5.813, -7.904], [-4.075, -9.238, -7.847], [-0.081, -9.363, -7.791], [-3.916, -2.326, -7.783], [-6.017, -5.86, -7.757], [0.041, -2.283, -7.704], [0.0, -2.317, -5.325], [0.0, -9.268, -5.325], [-4.013, -2.317, -5.325], [-4.013, -9.268, -5.325], [-6.02, -5.793, -5.325], [-2.007, -5.793, -5.325], [-6.02, -1.158, -4.506], [-6.02, -8.11, -4.506], [-2.007, -1.158, -4.506], [-2.007, -8.11, -4.506], [-4.013, -4.634, -4.506], [0.0, -4.634, -4.506], [-6.02, -1.158, -2.048], [-6.02, -8.11, -2.048], [-2.007, -1.158, -2.048], [-2.007, -8.11, -2.048], [-4.013, -4.634, -2.048], [0.0, -4.634, -2.048], [-4.013, 0.0, -1.229], [-4.013, -6.951, -1.229], [0.0, 0.0, -1.229], [0.0, -6.951, -1.229], [-2.007, -3.476, -1.229], [-6.02, -3.476, -1.229], [-4.013, 0.0, 1.229], [-4.013, -6.951, 1.229], [0.0, 0.0, 1.229], [0.0, -6.951, 1.229], [-2.007, -3.476, 1.229], [-6.02, -3.476, 1.229], [0.0, -9.268, 2.048], [-2.007, -5.793, 2.048], [-4.013, -9.268, 2.048], [-6.02, -5.793, 2.048], [0.0, -2.317, 2.048], [-4.013, -2.317, 2.048], [0.0, -9.268, 4.506], [-2.007, -5.793, 4.506], [-4.013, -9.268, 4.506], [-6.02, -5.793, 4.506], [0.0, -2.317, 4.506], [-4.013, -2.317, 4.506], [-6.02, -8.11, 5.325], [0.0, -4.634, 5.325], [-2.007, -8.11, 5.325], [-4.013, -4.634, 5.325], [-6.02, -1.158, 5.325], [-2.007, -1.158, 5.325], [-6.051, -1.203, 7.704], [-6.017, -8.053, 7.758], [-2.096, -1.157, 7.784], [-3.927, -4.549, 7.79], [0.065, -4.674, 7.844], [-2.072, -8.094, 7.903], [1.967, -10.417, 8.343], [-4.082, -6.809, 8.664], [-5.946, -3.481, 8.679], [-4.15, -0.016, 8.698], [-1.882, -3.432, 8.738], [0.006, -7.018, 8.74], [-7.746, -0.708, 10.589], [-5.217, -0.502, 10.959], [-0.84, -2.945, 11.019], [-4.811, -6.166, 11.008], [0.872, -7.257, 11.134], [-5.731, -3.473, 11.226], [-4.646, -8.758, 11.429], [-1.399, -5.796, 11.54], [-2.374, -0.547, 11.64], [0.466, -4.591, 12.72], [1.508, -9.838, 12.784], [-4.036, -2.049, 12.741], [-3.029, -7.214, 12.784], [-4.877, -4.65, 13.563], [-2.969, -3.591, 13.601], [-1.937, -8.747, 13.587], [-7.483, -0.957, 13.632], [-0.317, -7.217, 13.582], [-1.37, -2.08, 13.625], [-3.806, -9.883, 13.658], [-6.46, -6.126, 13.662], [-0.204, -3.669, 14.4], [-4.69, -1.102, 14.387], [-3.747, -6.262, 14.404], [0.782, -8.829, 14.454], [-0.865, -10.316, 14.439], [-1.885, -5.139, 14.425], [-6.4, -2.517, 14.469], [-5.396, -7.738, 14.498], [-0.19, -0.048, 15.334], [0.851, -5.244, 15.344], [-3.675, -2.709, 15.335], [-2.675, -7.875, 15.329], [-5.301, -0.164, 16.304], [-4.301, -5.378, 16.312], [0.231, -7.977, 16.317], [-0.794, -2.79, 16.305], [-5.119, -8.067, 17.114], [-6.133, -2.844, 17.116], [-1.616, -5.438, 17.111], [-2.636, -0.236, 17.124], [0.296, -4.369, 17.234], [1.292, -9.59, 17.232], [-4.226, -1.755, 17.216], [-3.208, -6.968, 17.213], [-0.538, -7.06, 18.033], [-1.535, -1.858, 18.02], [-5.05, -4.467, 18.03], [-4.036, -9.693, 18.017], [-6.646, -6.003, 18.124], [-7.651, -0.799, 18.125], [-3.146, -3.378, 18.114], [-2.133, -8.599, 18.123], [-0.471, -3.474, 18.943], [0.535, -8.681, 18.938], [-4.978, -0.875, 18.957], [-3.975, -6.085, 18.933], [-4.516, -8.904, 19.92], [-5.518, -3.688, 19.944], [-0.998, -6.302, 19.935], [-2.003, -1.096, 19.941], [-6.345, -6.398, 20.762], [-7.357, -1.177, 20.754], [-2.842, -3.775, 20.755], [-1.839, -8.979, 20.754], [-0.926, -2.717, 20.847], [0.07, -7.918, 20.86], [-5.454, -0.084, 20.862], [-4.442, -5.309, 20.848], [-1.76, -5.406, 21.65], [-2.756, -0.185, 21.651], [-6.282, -2.807, 21.669], [-5.265, -8.019, 21.666], [0.155, -4.334, 21.764], [1.173, -9.538, 21.752], [-4.369, -1.708, 21.762], [-3.357, -6.928, 21.761], [-1.688, -1.793, 22.562], [-0.665, -6.983, 22.572], [-4.184, -9.605, 22.57], [-5.182, -4.392, 22.564]]}}, {"contact_face": "(101)", "contact_strains_percent": [6.8, 2.4], "area_angstrom2": 83.7, "formula": "Ge89Mo64N34", "electron_barrier_eV": 0.62, "hole_barrier_eV": 0.03, "interface_energy_J_per_m2": 1.3, "k_mesh": [4, 4, 1], "largest_force_eV_per_angstrom": 0.094, "relaxation_settled": true, "thickest_mixed_layer_angstrom": 0.1, "contact_atoms": 98, "contact_atoms_over_3.6_angstrom_from_the_semiconductors": 60, "structure_from_the_learned_potential": {"lattice_angstrom": [[-8.027, 0.0, 0.0], [2.007, -10.427, 0.0], [-0.089, 1.727, 38.682]], "species": ["Mo", "Mo", "Mo", "Mo", "Mo", "Mo", "Mo", "Mo", "N", "N", "N", "N", "N", "Mo", "Mo", "Mo", "Mo", "N", "N", "N", "Mo", "Mo", "Mo", "Mo", "Ge", "Ge", "Ge", "Ge", "Ge", "Ge", "Ge", "Ge", "Ge", "Ge", "Ge", "Ge", "Ge", "Ge", "Ge", "Ge", "Ge", "Ge", "Ge", "Ge", "Ge", "Ge", "Ge", "Ge", "Ge", "Ge", "Ge", "Ge", "Ge", "Ge", "Ge", "Ge", "Ge", "Ge", "Ge", "Ge", "Ge", "Ge", "Ge", "Ge", "Ge", "Ge", "Ge", "Ge", "Ge", "Ge", "Ge", "Ge", "Ge", "Ge", "Ge", "Ge", "Ge", "Ge", "Ge", "Ge", "Ge", "Ge", "Ge", "Ge", "Ge", "Ge", "Ge", "Ge", "Ge", "Ge", "Ge", "Ge", "Ge", "Ge", "Ge", "Ge", "Ge", "Ge", "Ge", "Ge", "Ge", "Ge", "Ge", "Ge", "Ge", "Ge", "Ge", "Ge", "Ge", "Ge", "Ge", "Ge", "N", "Ge", "N", "Mo", "Mo", "Mo", "Mo", "Mo", "N", "Mo", "N", "N", "N", "Mo", "Mo", "N", "N", "N", "Mo", "N", "Mo", "Mo", "Mo", "Mo", "Mo", "Mo", "Mo", "Mo", "Mo", "Mo", "Mo", "Mo", "Mo", "Mo", "Mo", "N", "N", "N", "N", "N", "N", "N", "N", "Mo", "Mo", "Mo", "Mo", "Mo", "Mo", "Mo", "Mo", "Mo", "Mo", "Mo", "Mo", "Mo", "Mo", "Mo", "Mo", "N", "N", "N", "N", "N", "N", "N", "N", "Mo", "Mo", "Mo", "Mo", "Mo", "Mo", "Mo", "Mo"], "cartesian_positions_angstrom": [[0.381, -10.178, -14.993], [-0.618, -5.008, -14.975], [-5.115, -2.369, -14.964], [-4.139, -7.589, -14.927], [0.174, -2.291, -14.202], [-2.355, -10.046, -14.112], [1.178, -7.464, -14.109], [-3.365, -4.858, -14.088], [-6.214, -0.816, -14.029], [-1.678, -3.412, -14.028], [-0.692, -8.627, -14.009], [-5.192, -6.035, -13.943], [-0.956, -0.739, -13.344], [-6.335, -4.346, -13.263], [-5.384, -9.65, -13.247], [-2.859, -1.781, -13.238], [-1.783, -6.958, -13.221], [0.101, -5.905, -13.236], [-3.456, -8.5, -13.171], [-4.454, -3.272, -13.187], [0.007, -9.658, -12.41], [-0.973, -4.376, -12.415], [-5.559, -1.733, -12.39], [-4.482, -7.026, -12.32], [-2.958, -5.38, -11.29], [1.601, -8.085, -11.253], [-3.875, -0.374, -11.096], [-7.055, -3.283, -10.986], [-7.65, -0.576, -10.852], [-1.609, -2.303, -10.837], [-1.005, -7.773, -10.826], [-3.979, -6.93, -9.007], [-0.107, -7.0, -8.642], [-6.126, -3.539, -8.654], [-3.968, -0.057, -8.621], [-2.023, -3.312, -8.574], [-5.847, -10.397, -8.483], [-5.998, -5.88, -7.898], [-2.072, -5.732, -7.848], [-3.874, -9.155, -7.811], [0.046, -9.317, -7.788], [-4.11, -2.342, -7.778], [0.017, -2.285, -7.689], [0.0, -2.317, -5.325], [0.0, -9.268, -5.325], [-4.013, -2.317, -5.325], [-4.013, -9.268, -5.325], [-6.02, -5.793, -5.325], [-2.007, -5.793, -5.325], [-6.02, -1.158, -4.506], [-6.02, -8.11, -4.506], [-2.007, -1.158, -4.506], [-2.007, -8.11, -4.506], [-4.013, -4.634, -4.506], [0.0, -4.634, -4.506], [-6.02, -1.158, -2.048], [-6.02, -8.11, -2.048], [-2.007, -1.158, -2.048], [-2.007, -8.11, -2.048], [-4.013, -4.634, -2.048], [0.0, -4.634, -2.048], [-4.013, 0.0, -1.229], [-4.013, -6.951, -1.229], [0.0, 0.0, -1.229], [0.0, -6.951, -1.229], [-2.007, -3.476, -1.229], [-6.02, -3.476, -1.229], [-4.013, 0.0, 1.229], [-4.013, -6.951, 1.229], [0.0, 0.0, 1.229], [0.0, -6.951, 1.229], [-2.007, -3.476, 1.229], [-6.02, -3.476, 1.229], [0.0, -9.268, 2.048], [-2.007, -5.793, 2.048], [-4.013, -9.268, 2.048], [-6.02, -5.793, 2.048], [0.0, -2.317, 2.048], [-4.013, -2.317, 2.048], [0.0, -9.268, 4.506], [-2.007, -5.793, 4.506], [-4.013, -9.268, 4.506], [-6.02, -5.793, 4.506], [0.0, -2.317, 4.506], [-4.013, -2.317, 4.506], [-6.02, -8.11, 5.325], [0.0, -4.634, 5.325], [-2.007, -8.11, 5.325], [-4.013, -4.634, 5.325], [-6.02, -1.158, 5.325], [-2.007, -1.158, 5.325], [-6.113, -8.077, 7.756], [-2.006, -8.122, 7.763], [0.013, -4.642, 7.766], [-4.039, -4.678, 7.815], [-1.933, -1.169, 7.81], [-5.939, -1.109, 7.856], [-4.058, -7.041, 8.555], [-2.008, -3.554, 8.598], [-5.96, -10.337, 8.616], [-1.853, -10.383, 8.73], [-0.086, -6.932, 8.733], [-5.991, -3.455, 8.757], [-1.722, -4.4, 10.937], [1.713, -9.581, 10.992], [-3.99, -7.434, 11.013], [-5.01, -2.316, 11.048], [0.796, -4.192, 11.042], [-0.813, -9.965, 11.062], [-0.674, -7.005, 11.311], [-1.671, -1.831, 11.52], [-3.676, -10.359, 11.785], [-5.698, -7.917, 11.793], [-4.607, -5.169, 11.856], [-6.66, -2.646, 11.993], [-2.274, -8.549, 12.79], [-6.772, -6.195, 12.826], [-3.26, -3.363, 12.883], [-7.754, -0.948, 12.905], [-4.969, -8.705, 13.741], [-4.308, -1.893, 13.77], [-1.358, -6.04, 13.767], [0.203, -4.545, 13.765], [-3.301, -7.101, 13.759], [1.192, -9.74, 13.776], [-2.39, -0.808, 13.805], [-5.955, -3.498, 13.808], [-1.556, -9.594, 14.506], [-2.529, -4.402, 14.524], [-6.049, -7.058, 14.548], [-5.385, -0.348, 14.604], [-7.046, -1.836, 14.616], [-4.377, -5.581, 14.612], [0.078, -8.185, 14.643], [-0.906, -2.973, 14.667], [0.91, -5.499, 15.432], [-0.097, -0.249, 15.451], [-2.63, -8.061, 15.448], [-3.619, -2.841, 15.49], [-3.093, 0.054, 16.48], [-2.085, -5.161, 16.463], [-6.568, -2.563, 16.496], [-5.575, -7.779, 16.464], [-1.228, -2.512, 17.282], [-0.23, -7.727, 17.271], [-4.747, -5.113, 17.28], [-5.752, 0.106, 17.28], [-6.657, -6.198, 17.381], [-7.66, -0.982, 17.396], [-2.146, -8.79, 17.382], [-3.144, -3.585, 17.401], [-5.846, -3.521, 18.202], [-4.85, -8.722, 18.179], [-1.342, -6.11, 18.166], [-2.346, -0.896, 18.175], [0.264, -4.59, 18.28], [1.264, -9.799, 18.277], [-3.245, -7.19, 18.276], [-4.248, -1.978, 18.285], [-5.905, -7.124, 19.078], [-6.911, -1.917, 19.086], [-1.41, -9.731, 19.081], [-2.403, -4.52, 19.09], [-1.94, -1.579, 20.115], [-0.944, -6.787, 20.107], [-5.441, -4.196, 20.123], [-4.441, -9.4, 20.108], [-0.08, -4.125, 20.919], [0.92, -9.34, 20.909], [-3.595, -6.728, 20.922], [-4.6, -1.52, 20.93], [-5.509, -7.802, 21.015], [-6.505, -2.604, 21.035], [-3.006, 0.02, 21.016], [-1.999, -5.196, 21.027], [-4.7, -5.121, 21.834], [-5.708, 0.103, 21.812], [-0.195, -7.713, 21.78], [-1.198, -2.511, 21.804], [-6.603, -6.201, 21.941], [-7.62, -0.982, 21.9], [-2.104, -8.8, 21.928], [-3.105, -3.601, 21.942], [-4.783, -8.744, 22.72], [-5.786, -3.55, 22.743], [-2.296, -0.948, 22.721], [-1.263, -6.146, 22.73]]}, "structure_relaxed_in_r2scan": {"lattice_angstrom": [[-8.027, 0.0, 0.0], [2.007, -10.427, 0.0], [0.603, 1.458, 38.732]], "species": ["Mo", "Mo", "Mo", "Mo", "Mo", "Mo", "Mo", "Mo", "N", "N", "N", "N", "N", "Mo", "Mo", "Mo", "Mo", "N", "N", "N", "Mo", "Mo", "Mo", "Mo", "Ge", "Ge", "Ge", "Ge", "Ge", "Ge", "Ge", "Ge", "Ge", "Ge", "Ge", "Ge", "Ge", "Ge", "Ge", "Ge", "Ge", "Ge", "Ge", "Ge", "Ge", "Ge", "Ge", "Ge", "Ge", "Ge", "Ge", "Ge", "Ge", "Ge", "Ge", "Ge", "Ge", "Ge", "Ge", "Ge", "Ge", "Ge", "Ge", "Ge", "Ge", "Ge", "Ge", "Ge", "Ge", "Ge", "Ge", "Ge", "Ge", "Ge", "Ge", "Ge", "Ge", "Ge", "Ge", "Ge", "Ge", "Ge", "Ge", "Ge", "Ge", "Ge", "Ge", "Ge", "Ge", "Ge", "Ge", "Ge", "Ge", "Ge", "Ge", "Ge", "Ge", "Ge", "Ge", "Ge", "Ge", "Ge", "Ge", "Ge", "Ge", "Ge", "Ge", "Ge", "Ge", "Ge", "Ge", "Ge", "N", "Ge", "N", "Mo", "Mo", "Mo", "Mo", "Mo", "N", "Mo", "N", "N", "N", "Mo", "Mo", "N", "N", "N", "Mo", "N", "Mo", "Mo", "Mo", "Mo", "Mo", "Mo", "Mo", "Mo", "Mo", "Mo", "Mo", "Mo", "Mo", "Mo", "Mo", "N", "N", "N", "N", "N", "N", "N", "N", "Mo", "Mo", "Mo", "Mo", "Mo", "Mo", "Mo", "Mo", "Mo", "Mo", "Mo", "Mo", "Mo", "Mo", "Mo", "Mo", "N", "N", "N", "N", "N", "N", "N", "N", "Mo", "Mo", "Mo", "Mo", "Mo", "Mo", "Mo", "Mo"], "cartesian_positions_angstrom": [[0.078, -10.435, -15.038], [-0.922, -5.187, -15.001], [-5.384, -2.6, -15.015], [-4.404, -7.826, -15.015], [-0.134, -2.478, -14.188], [-2.688, -10.241, -14.138], [0.883, -7.639, -14.117], [-3.643, -5.022, -14.071], [-6.493, -1.029, -14.077], [-1.98, -3.587, -14.027], [-0.971, -8.823, -14.116], [-5.473, -6.207, -14.071], [-1.258, -0.902, -13.352], [-6.614, -4.56, -13.282], [-5.685, -9.883, -13.272], [-3.108, -1.978, -13.195], [-2.026, -7.177, -13.269], [-0.189, -6.079, -13.29], [-3.738, -8.721, -13.274], [-4.743, -3.478, -13.24], [-0.329, -9.745, -12.465], [-1.27, -4.57, -12.411], [-5.799, -1.92, -12.429], [-4.769, -7.212, -12.49], [-3.138, -5.838, -11.185], [1.377, -8.26, -11.277], [-4.144, -0.53, -11.114], [-7.203, -3.591, -10.964], [-7.801, -0.805, -10.893], [-1.696, -2.511, -10.814], [-1.276, -7.954, -10.76], [-3.879, -6.842, -8.784], [-0.069, -7.037, -8.711], [-6.236, -3.584, -8.622], [-4.026, -0.098, -8.639], [-2.066, -3.326, -8.527], [-5.923, -10.393, -8.58], [-6.018, -5.905, -7.873], [-1.95, -5.702, -7.791], [-3.93, -9.179, -7.843], [-0.004, -9.334, -7.803], [-4.187, -2.38, -7.784], [-0.039, -2.252, -7.688], [0.0, -2.317, -5.325], [0.0, -9.268, -5.325], [-4.013, -2.317, -5.325], [-4.013, -9.268, -5.325], [-6.02, -5.793, -5.325], [-2.007, -5.793, -5.325], [-6.02, -1.158, -4.506], [-6.02, -8.11, -4.506], [-2.007, -1.158, -4.506], [-2.007, -8.11, -4.506], [-4.013, -4.634, -4.506], [0.0, -4.634, -4.506], [-6.02, -1.158, -2.048], [-6.02, -8.11, -2.048], [-2.007, -1.158, -2.048], [-2.007, -8.11, -2.048], [-4.013, -4.634, -2.048], [0.0, -4.634, -2.048], [-4.013, 0.0, -1.229], [-4.013, -6.951, -1.229], [0.0, 0.0, -1.229], [0.0, -6.951, -1.229], [-2.007, -3.476, -1.229], [-6.02, -3.476, -1.229], [-4.013, 0.0, 1.229], [-4.013, -6.951, 1.229], [0.0, 0.0, 1.229], [0.0, -6.951, 1.229], [-2.007, -3.476, 1.229], [-6.02, -3.476, 1.229], [0.0, -9.268, 2.048], [-2.007, -5.793, 2.048], [-4.013, -9.268, 2.048], [-6.02, -5.793, 2.048], [0.0, -2.317, 2.048], [-4.013, -2.317, 2.048], [0.0, -9.268, 4.506], [-2.007, -5.793, 4.506], [-4.013, -9.268, 4.506], [-6.02, -5.793, 4.506], [0.0, -2.317, 4.506], [-4.013, -2.317, 4.506], [-6.02, -8.11, 5.325], [0.0, -4.634, 5.325], [-2.007, -8.11, 5.325], [-4.013, -4.634, 5.325], [-6.02, -1.158, 5.325], [-2.007, -1.158, 5.325], [-6.117, -8.098, 7.768], [-2.03, -8.121, 7.745], [0.024, -4.665, 7.785], [-4.044, -4.704, 7.807], [-1.92, -1.171, 7.786], [-5.94, -1.127, 7.854], [-4.066, -7.06, 8.592], [-2.004, -3.546, 8.528], [-5.953, -10.365, 8.624], [-1.848, -10.386, 8.649], [-0.116, -6.965, 8.746], [-5.981, -3.472, 8.762], [-1.685, -4.146, 10.886], [1.73, -9.69, 11.018], [-3.968, -7.46, 11.06], [-5.018, -2.398, 11.078], [0.828, -4.281, 11.134], [-0.836, -9.993, 10.944], [-0.589, -7.113, 11.33], [-1.686, -1.73, 11.529], [-3.657, -10.392, 11.857], [-5.664, -8.007, 11.862], [-4.545, -5.215, 11.922], [-6.628, -2.726, 12.095], [-2.228, -8.626, 12.801], [-6.705, -6.294, 12.842], [-3.192, -3.471, 12.953], [-7.682, -1.001, 12.956], [-4.898, -8.779, 13.776], [-4.239, -1.997, 13.866], [-1.306, -6.113, 13.797], [0.28, -4.636, 13.838], [-3.248, -7.204, 13.851], [1.25, -9.825, 13.846], [-2.342, -0.871, 13.885], [-5.854, -3.576, 13.85], [-1.494, -9.673, 14.578], [-2.457, -4.502, 14.597], [-6.003, -7.143, 14.658], [-5.294, -0.429, 14.629], [-7.0, -1.946, 14.71], [-4.311, -5.673, 14.662], [0.157, -8.274, 14.706], [-0.822, -3.07, 14.737], [0.955, -5.568, 15.502], [-0.008, -0.312, 15.505], [-2.526, -8.115, 15.504], [-3.512, -2.91, 15.565], [-2.893, -0.182, 16.53], [-1.873, -5.435, 16.48], [-6.382, -2.811, 16.511], [-5.416, -8.014, 16.502], [-1.043, -2.754, 17.35], [-0.076, -7.935, 17.317], [-4.565, -5.367, 17.34], [-5.577, -0.152, 17.332], [-6.485, -6.423, 17.44], [-7.482, -1.225, 17.422], [-1.978, -9.036, 17.412], [-2.948, -3.855, 17.422], [-5.633, -3.755, 18.254], [-4.648, -8.959, 18.228], [-1.156, -6.319, 18.231], [-2.137, -1.123, 18.235], [0.48, -4.804, 18.313], [1.481, -10.04, 18.311], [-3.052, -7.425, 18.304], [-4.026, -2.22, 18.316], [-5.708, -7.347, 19.131], [-6.707, -2.135, 19.131], [-1.234, -9.947, 19.129], [-2.23, -4.73, 19.167], [-1.637, -1.944, 20.154], [-0.638, -7.126, 20.121], [-5.116, -4.54, 20.144], [-4.124, -9.764, 20.123], [0.188, -4.462, 20.94], [1.195, -9.675, 20.937], [-3.318, -7.072, 20.937], [-4.323, -1.838, 20.95], [-5.218, -8.156, 21.042], [-6.223, -2.928, 21.048], [-2.713, -0.317, 21.042], [-1.715, -5.53, 21.058], [-4.379, -5.459, 21.867], [-5.389, -0.23, 21.858], [0.121, -8.056, 21.819], [-0.884, -2.847, 21.853], [-6.304, -6.533, 21.948], [-7.314, -1.31, 21.946], [-1.795, -9.123, 21.942], [-2.807, -3.93, 21.973], [-4.475, -9.074, 22.753], [-5.476, -3.868, 22.738], [-1.973, -1.263, 22.753], [-0.95, -6.473, 22.739]]}}], "notes_on_the_results": {"notes": ["at hole barriers under 0.02 eV the Fermi level is inside r²SCAN's own valence band, whose holes may hold the barrier up", "the search could add or remove atoms at the chemical potentials given, as if from a reservoir, and the interface energy includes what that gained; had the two crystals been their only source, with pure elements left over, the same cells would give 1.29 J/m², or less if those elements reacted in turn", "the learned potential has this contact's own cell up to 4% from r²SCAN's, so its choice of cells, and the strain energy that the interface energy rests on, are less sure"]}, "run_times": ["structure search with the learned potential PET-MAD, 2 runs (186 to 187 atoms): 724 to 1,038 s each on 16 vCPUs (AMD EPYC).", "r²SCAN relaxation in our DFT code, 2 runs (186 to 187 atoms): 956 to 1,347 s each on 16 vCPUs (Intel Xeon).", "r²SCAN single point in our DFT code (186 atoms): 1,078 s on 60 vCPUs (Intel Xeon).", "r²SCAN single point in our DFT code (187 atoms): 309 s on 60 vCPUs (AMD EPYC)."]}